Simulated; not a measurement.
{"formula": "PtGe", "space_group": "Pnma", "property": "relaxed structure and formation energy", "method": {"name": "r²SCAN", "program": "our DFT code", "known_error": "On alloys and other crystals with few anions or none in our tests, it missed measured formation enthalpies by 0.05 eV per atom and volumes by 1.5% on average."}, "notes": ["A learned potential took the relaxation's first steps, and DFT finished it. No distortion of lower symmetry was looked for, except any that an order of spins or orbitals brings, so the crystal may be unstable against one.", "The values with spin–orbit coupling rest on a further run, with no atom moved. All the others leave it out. In our tests on six compounds, our DFT code and VASP differed by 0.01 eV per atom on average in the coupling's effect on the formation energy.", "The hull is built from a list of measured and predicted phases of these elements, in the same method. Most of those were relaxed by a learned potential and then loosely by DFT, which in a few left the potential's cell as it was.", "In our tests the cohesive energies of 22 transition metals missed by 0.4 eV per atom on average, and a compound carries its elements' errors in proportion.", "The states at the Fermi level are averaged over about 0.1 eV.", "The formation energy is relative to fcc Pt and diamond Ge."], "values": {"formation_energy_eV_per_atom": -0.471, "energy_above_hull_meV_per_atom": 0, "cohesive_energy_eV_per_atom": 5.25, "band_gap_eV": 0.0, "states_at_fermi_level_per_eV_per_atom": 0.24, "unenhanced_sommerfeld_coefficient_mJ_per_K2_per_mol_of_atoms": 0.56, "density_g_per_cm3": 13.54, "volume_Å3_per_atom": 16.41, "magnetic_order": "none", "formation_energy_with_spin_orbit_eV_per_atom": -0.438, "band_gap_with_spin_orbit_eV": 0.0, "states_at_fermi_level_with_spin_orbit_per_eV_per_atom": 0.25, "dimensions_of_bonding": 3, "is_polar": false, "nearest_neighbours_Å": {"Pt–Ge": 2.48}, "neighbours": {"Pt": "6 Ge at 2.48 to 2.68 Å and 4 Pt (2 at 2.97 and 2 at 3.01 Å)", "Ge": "6 Pt at 2.48 to 2.68 Å"}, "shortest_distances_of_other_pairs_Å": {"Ge–Ge": 3.04}, "lowest_mixture_of_other_formulas": [{"formula": "Pt6Ge5", "space_group": "P2_1/m", "share_of_atoms": 0.688, "formation_energy_eV_per_atom": -0.453, "structure_is_by_analogy": true}, {"formula": "Pt2Ge3", "space_group": "Pnma", "share_of_atoms": 0.312, "formation_energy_eV_per_atom": -0.408, "structure_is_from": "the Materials Project"}], "energy_above_that_mixture_meV_per_atom": -32}, "measured": ["Measured at an unlisted temperature: a = 5.719 Å, b = 3.697 Å and c = 6.084 Å (Graeber et al., Acta Crystallographica B 29, 1991, 1973; COD 2107071). The relaxed volume is 2.1% larger. In the measured cell, the relaxed fractional coordinates put every atom within 0.03 Å of its measured place.", "The measured enthalpy of formation is −0.47 eV per atom, by direct synthesis calorimetry, taken here to be of the form with space group Pnma (quoted by Habanyama, thesis, 2004).", "The measured Debye temperature is 274 K, from the low-temperature heat capacity, on a polycrystal (Hirai et al., arXiv:1803.07238, 2018).", "The measured superconducting critical temperature is 0.4 K (quoted by Hirai et al., arXiv:1803.07238, 2018).", "The measured Sommerfeld coefficient is 1.39 mJ/K² per mole of formula units, below 6 K, from the heat capacity, on a polycrystal (Hirai et al., arXiv:1803.07238, 2018).", "A measured enthalpy of formation is usually for about 298 K, and from the elements in their standard states. It includes zero-point motion and the heat that the compound and its elements take up from 0 K, which a calculated formation energy leaves out.", "Measured: Sommerfeld coefficient 0.695 mJ/(K² mol of atoms) (below 6 K, from the heat capacity, on a polycrystal).", "Measured: band gap 0 eV (B31, a metal, no gap).", "Measured: formation enthalpy -90.79 kJ/mol (direct synthesis calorimetry).", "Measured: formation enthalpy -91 kJ/mol (by direct synthesis calorimetry).", "Measured: volume 16.14 Å³/atom (diffraction).", "Measured: volume 16.08 Å³/atom (diffraction)."], "structure": {"cell": {"a": 5.768, "b": 3.715, "c": 6.128}, "sites": [["Pt", "4c", 0.0031, 0.25, 0.1933], ["Ge", "4c", 0.3133, 0.25, 0.9128]], "relaxed_in": "r²SCAN", "before_relaxation": {"source": "a measured one from the Crystallography Open Database", "space_group": "Pnma", "cell": {"a": 5.719, "b": 3.697, "c": 6.084}, "sites": [["Pt", "4c", 0.0005, 0.25, 0.1908], ["Ge", "4c", 0.315, 0.25, 0.91]]}}, "notes_on_the_results": {"notes": ["Another structure of this formula, one built by analogy with a form of PtSn, in space group P6_3/mmc, lies 33 meV per atom above the crystal.", "The relaxed crystal is itself among the listed phases, one from the Materials Project, and the Materials Project or the COD lists a sample in its space group.", "No lower state came from starting with parallel spins.", "Its electrons could fill whole bands, but these overlap the next by at least 1.61 eV."]}, "run_times": {"relaxation_and_ground_state": ["Our DFT code, r²SCAN single point, 5 runs (8 atoms): from 8 s (240 k-points, light settings) to 40 s (240 k-points, spin-polarised, light settings) on 4 vCPUs (Intel Xeon), summing to 1.7 min.", "Our DFT code, r²SCAN relaxation (8 atoms, 300 k-points, 7 steps): 55 s on 16 vCPUs (Intel Xeon).", "Our DFT code, r²SCAN single point with band energies (8 atoms, 350 k-points, bands at 271 k-points): 10 s on 16 vCPUs (Intel Xeon).", "Our DFT code, r²SCAN single point with density of states (8 atoms, 160 k-points, 1,280-point k-mesh for the density of states): 21 s on 4 vCPUs (Intel Xeon).", "Our DFT code, r²SCAN+SOC single point with density of states (8 atoms, 160 k-points, 1,280-point k-mesh for the density of states): 82 s on 16 vCPUs (Intel Xeon).", "Together these used 47 vCPU-minutes."]}}